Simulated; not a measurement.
{"formula": "Ca2NpF8", "space_group": "I4/mmm", "property": "relaxed structure and formation energy", "method": {"name": "r²SCAN+U (U = 1 eV on Np)", "program": "dft", "known_error": "On 18 oxides and halides of Np and Pu in our tests, each left out of the fit of its elements' energies, it missed measured formation enthalpies by 0.04 eV per atom on average, but, partly against estimated enthalpies, it put some halides 0.05 to 0.27 too low."}, "notes": ["A learned potential took the relaxation's first steps, and DFT finished it. No distortion of lower symmetry was looked for, except any that an order of spins or orbitals brings, so the crystal may be unstable against one.", "The values with spin–orbit coupling rest on a further run, with no atom moved and the spins started along c. All the others leave it out.", "The hull is built from a list of measured and predicted phases of these elements, in the same method. Most of those were relaxed by a learned potential and then loosely by DFT, which in a few left the potential's cell as it was.", "The energies of the metals with a U, and of O₂, F₂ and Cl₂, each have a shift that is fitted to measured formation enthalpies.", "In our tests on halides, partly against estimated enthalpies, the method favoured trivalent Np too much, by up to 0.25 eV per atom, which bears on the energy above the hull.", "The formation energy is relative to fcc Ca, Np's fitted energy and F₂'s fitted energy.", "Our list of phases has no other structure of this formula, so none was compared.", "The moments on neptunium are the spins alone, without the orbital moment, which opposes the spin and is usually as large or larger. The real moments on neptunium, and their order, may be quite different, or they may vanish.", "Neptunium has no stable isotope, so this crystal is radioactive.", "The formation energy isn't corrected for spin–orbit coupling.", "In our tests on NpO₂ and PuO₂, the gap in r²SCAN+U was 0.9 to 1.4 eV too narrow (against the measured gaps in McCleskey et al., J. Appl. Phys. 113, 013515, 2013).", "With spin–orbit coupling a gap in r²SCAN+U is usually too narrow, so it needn't be nearer the real one than the gap without.", "r²SCAN+U can choose the wrong magnetic order, or give one to a crystal that really has none."], "caution": "Some of these results are doubtful; see the notes after them.", "structure": {"cell": {"a": 5.519, "c": 10.799}, "sites": [["Ca", "4d", 0, 0.5, 0.25], ["Np", "2a", 0, 0, 0], ["F", "16m", 0.2318, 0.2318, 0.1273]], "relaxed_in": "r²SCAN+U (U = 1 eV on Np)", "before_relaxation": {"source": "a calculated one, made by putting other elements into a structure from the Materials Project or the Crystallography Open Database and relaxing it with the learned potential PET-OMat", "space_group": "I4/mmm", "cell": {"a": 5.604, "c": 10.873}, "sites": [["Ca", "4d", 0, 0.5, 0.25], ["Np", "2a", 0, 0, 0], ["F", "16m", 0.2297, 0.2297, 0.1269]]}}, "values": {"formation_energy_eV_per_atom": -4.092, "energy_above_hull_meV_per_atom": 52, "band_gap_eV": 2.56, "gap_is_direct": false, "least_direct_gap_eV": 2.61, "density_g_per_cm3": 4.74, "volume_Å3_per_atom": 14.95, "magnetic_order": "ferromagnetic", "kind_of_order_is_decided_in_this_method": false, "net_moment_μB_per_formula_unit": 3.0, "band_gap_with_spin_orbit_eV": 2.4, "dimensions_of_bonding": 3, "is_polar": false, "nearest_neighbours_Å": {"Np–F": 2.27, "Ca–F": 2.36}, "neighbours": {"Ca": "8 F at 2.36 Å [CaF₈ cube]", "Np": "8 F at 2.27 Å [NpF₈ cube]", "F": "1 Np at 2.27 Å and 2 Ca at 2.36 Å"}, "shortest_distances_of_other_pairs_Å": {"Ca–Np": 3.86, "Ca–Ca": 3.9}, "lowest_mixture_of_other_formulas": [{"formula": "CaNpF6", "space_group": "Pmn2_1", "share_of_atoms": 0.727, "formation_energy_eV_per_atom": -4.101, "structure_is_from": "our own calculations"}, {"formula": "CaF2", "space_group": "Fm-3m", "share_of_atoms": 0.273, "formation_energy_eV_per_atom": -4.259, "structure_is_from": "the Materials Project"}], "energy_above_that_mixture_meV_per_atom": 52}, "notes_on_the_results": {"notes": ["The lowest orders that were compared lie within 1 meV per magnetic atom of each other, so in this method the crystal would order only below about 10 K, if at all, unless other pairs of spins couple more strongly.", "Through its 8 F, Ca shares edges with 4 Ca and 4 Np. Through its 8 F, Np shares edges with 8 Ca.", "The magnetic order is undecided, since the lowest states are too close to rank with confidence.", "Occupations of the f shells' natural orbitals, out of 1 for each spin, with U = 1 eV on Np: Np, majority 1.00 × 3, 0.11, 0.06 × 3 and minority 0.10, 0.05 × 3, 0.03 × 3. These 5f orbitals are found without spin–orbit coupling, which would mix them, so the real states are combinations of them.", "The electrons with a U may settle in several states, and this is the lowest that a search found in this cell.", "The band gap is indirect, from the zone-boundary point k = (0.5, 0.5, 0) to the zone-boundary point k = (0, 0, 1). Both edges of the gap belong to the majority spin. The least direct gap within one spin lies at the zone-boundary point k = (0.5, 0.5, 0). Here k is in the reciprocal axes of the conventional cell."]}, "run_times": {"relaxation_and_ground_state": ["r²SCAN+U single point, 12 runs: from 6 s (11 atoms, 32 k-points, spin-polarised, light settings) to 46 s (22 atoms, 32 k-points, spin-polarised, light settings) on 4 vCPUs (Intel Xeon), summing to 4.8 min.", "r²SCAN+U single point (22 atoms, 128 k-points, spin-polarised): 19 s on 16 vCPUs (AMD EPYC).", "r²SCAN+U search for the lowest filling of the orbitals, 2 runs (11 atoms, 16 k-points, spin-polarised, light settings): 8 to 11 s each on 4 vCPUs (Intel Xeon).", "r²SCAN+U relaxation (11 atoms, 75 k-points, spin-polarised, 5 steps): 64 s on 4 vCPUs (Intel Xeon).", "r²SCAN+U single point with band energies, 2 runs (11 atoms, 256 k-points, spin-polarised): 12 s (bands at 39 k-points) and 18 s (bands at 61 k-points) on 16 vCPUs (Intel Xeon).", "r²SCAN+U single point with band energies (11 atoms, 36 k-points, bands at 12 k-points, spin-polarised): 21 s on 4 vCPUs (Intel Xeon).", "r²SCAN+U+SOC single point with band energies (11 atoms, 36 k-points, bands at 12 k-points): 1.7 min on 4 vCPUs (Intel Xeon).", "r²SCAN+U+SOC single point with band energies (11 atoms, 36 k-points, with a search for the band edges over many further k-points): 59 s on 16 vCPUs (Intel Xeon).", "Together these used 62 vCPU-minutes."]}}